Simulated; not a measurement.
{"formula": "La2Pd3PtAs4", "space_group": "P-4m2", "property": "plasma frequency and Fermi velocity", "method": {"name": "r²SCAN", "program": "The DFT code and BoltzTraP2 26.3.1", "known_error": "In our tests on 28 metals, its plasma frequencies missed the measured ones by 13% in the median and were mostly too high, most of all in the magnets Fe and FeSn, at 1.7 and 2.6 times the measured."}, "notes": ["BoltzTraP2 interpolated the bands from 1680 irreducible k-points. The sums over the Fermi surface are at 300 K, without spin–orbit coupling. The plasma frequency is Drude's, unscreened. All electrons are taken to have one mean free path λ, which isn't calculated. Correlations that make electrons heavier are left out."], "values": {"plasma_frequency_eV": 3.85, "rms_fermi_velocity_1e5_m_per_s": 6.05, "resistivity_times_mean_free_path_1e-16_ohm_m2": 20.8, "lowest_plasma_frequency_eV": 2.64, "highest_plasma_frequency_eV": 4.33, "resistivity_times_mean_free_path_along_best_axis_1e-16_ohm_m2": 16.2, "resistivity_times_mean_free_path_along_worst_axis_1e-16_ohm_m2": 48.4}, "structure": {"cell": {"a": 4.487, "c": 9.795}, "sites": [["La", "2g", 0, 0.5, 0.25], ["Pd", "1a", 0, 0, 0], ["Pd", "2g", 0, 0.5, 0.6168], ["Pt", "1b", 0.5, 0.5, 0], ["As", "1c", 0.5, 0.5, 0.5], ["As", "1d", 0, 0, 0.5], ["As", "2g", 0, 0.5, 0.8702]], "relaxed_in": "r²SCAN", "starting_structure": "a calculated one from the Alexandria database"}, "ground_state": {"method": "r²SCAN", "program": "dft", "energy_above_hull_meV_per_atom": 51, "magnetic_order": "none"}, "notes_on_the_results": {"notes": ["The plasma frequency is 4.33 eV in the ab plane and 2.64 along c, with a root mean square of 3.85. On their own k-mesh, these sums have 0.31 states per eV and atom at the Fermi level.", "The resistivity times λ is 16.2 × 10⁻¹⁶ Ω m² in the ab plane and 48.4 along c, with a harmonic mean of 20.8."]}, "run_times": {"this_property": ["r²SCAN single point with band energies (10 atoms, 216 k-points, bands at 50 k-points): 27 s on 4 vCPUs (AMD EPYC).", "r²SCAN single point with band energies, 9 runs (10 atoms, 216 k-points): from 18 s (bands at 115 k-points) to 49 s (bands at 840 k-points) on 16 vCPUs (AMD EPYC), summing to 5.0 min.", "BoltzTraP2, band interpolation and Boltzmann transport, 5 runs (10 atoms): from 3 s (6 bands, 50 irreducible k-points) to 21 s (7 bands, 1,680 irreducible k-points) on 4 vCPUs (AMD EPYC), summing to 42 s.", "Together these used 85 vCPU-minutes."]}}